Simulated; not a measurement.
{"formula": "Fr3MnF6", "space_group": "I4/mmm", "property": "Bader charges", "method": {"name": "r²SCAN+U (U = 1.7 eV on Mn), with Bader's analysis of the density", "program": "our DFT code", "known_error": "In our tests on over 100 crystals, our DFT code's and VASP's mean charges of an element differed by 0.01 e in the median, and by about 0.3 e at most, in perchlorates, where our DFT code's match a calculation with all the electrons."}, "notes": ["Sites are numbered by element in the order of the structure's list, and are given only where an element's atoms differ by 0.05 e or more.", "A Bader charge is not an oxidation state: in a salt it's usually smaller, and in an alloy it also counts how the atoms share the space.", "Our own script averages the atoms' charges, and gives any maximum of the density on a bond between two like atoms of a non-metal or metalloid to those atoms.", "The values leave out spin–orbit coupling.", "The remaining notes are on the crystal's structure and ground state.", "Nearly all the compounds of Fr from which the hull is built are copies of like elements' compounds, so a missing competing phase is likelier than usual.", "In our tests on five chlorides and bromides, the gap in r²SCAN with a U was up to 1.5 eV too narrow. We have tested no fluoride, whose gap may be several eV too narrow.", "r²SCAN+U can choose the wrong magnetic order, or give one to a crystal that really has none.", "With a U, an order of the d orbitals can distort a crystal far more than it really does."], "caution": "The crystal's structure or ground state is in some doubt; see the notes after the results.", "structure": {"cell": {"a": 6.704, "c": 9.946}, "sites": [["Fr", "2a", 0, 0, 0], ["Fr", "4d", 0, 0.5, 0.25], ["Mn", "2b", 0, 0, 0.5], ["F", "4e", 0, 0, 0.2885], ["F", "8h", 0.3025, 0.3025, 0]], "relaxed_in": "r²SCAN+U (U = 1.7 eV on Mn)", "starting_structure": "a guess, made by putting other elements into another crystal's structure, with its cell estimated from like compounds, by learned potentials and a fit to DFT's volumes"}, "values": {"mean_charges_e": {"Fr": 0.93, "Mn": 2.04, "F": -0.81}, "charges_of_unlike_sites_e": {"F1": -0.86, "F2": -0.78}, "mean_basin_volumes_Å3": {"Fr": 39.4, "Mn": 7.5, "F": 16.3}}, "ground_state": {"method": "r²SCAN+U", "program": "our DFT code", "energy_above_hull_meV_per_atom": 13, "magnetic_order": "ferromagnetic", "kind_of_order_is_decided_in_this_method": false}, "notes_on_the_results": {"notes": ["The remaining notes are on the crystal's structure and ground state.", "The crystal's relaxation began in space group Fm-3m with 10 atoms in the primitive cell, and didn't keep that symmetry.", "Another structure of this formula, one built by analogy in space group P2_1/c, lies 5 meV per atom below the crystal.", "The magnetic order is undecided, since the lowest states are too close to rank with confidence.", "The gap depends on the order: in r²SCAN+U and on the same k-points, another state, with opposed spins and no net moment, has a gap that is 0.24 eV wider."]}, "run_times": {"this_property": ["Our DFT code, r²SCAN+U single point with Bader charges (10 atoms, 6×6×6 k-mesh, spin-polarised): 60 s on 4 vCPUs (Intel Xeon)."]}}